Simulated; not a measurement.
{"formula": "Pr(HCO2)3", "space_group": "R3m", "property": "second-order optical susceptibility", "method": {"name": "r²SCAN perturbation theory to third order, for the electrons at low frequency with the ions held", "program": "Our DFT code, with our own scripts for the figures over directions", "known_error": "In our tests on 17 crystals with gaps over 1.5 eV in r²SCAN, a main entry was typically 15% from the one measured with infrared light and at worst 3 times it, in NaNO₂, and small entries were far rougher."}, "notes": ["The response has local fields but no excitons, and keeps r²SCAN's own gap, which is about 4.8 eV on its k-mesh, though a mesh can miss the band edges.", "d is half of χ⁽²⁾, in Voigt's notation with x along a and z along c. Symmetry, and Kleinman's at low frequency, gives the entries that aren't listed, and all change sign in the inverted crystal.", "A powder's d is Kurtz and Perry's root mean square over orientations, which ignores phase matching. The largest d is a size, without its sign.", "A direction in square brackets is a lattice vector's.", "The tests that give the known error had no compound of Pr.", "The remaining notes are on the crystal's structure and ground state.", "Pr is calculated as trivalent, with its 4f electrons held in the core, so their moment and levels are left out. Its PAW file is pslibrary's, regenerated with an added f projector that was set by agreement with VASP.", "Pr's filled 4f level can really lie above the anions' bands, and narrow the gap greatly.", "The gap in r²SCAN is usually too narrow, unless a real 4f level lies inside it."], "structure": {"cell": {"a": 10.645, "c": 4.115}, "sites": [["Pr", "3a", 0, 0, 0], ["H", "9b", 0.1613, 0.8387, 0.4599], ["C", "9b", 0.1803, 0.8197, 0.207], ["O", "9b", 0.1345, 0.8655, 0.9827], ["O", "9b", 0.2483, 0.7517, 0.1633]], "relaxed_in": "r²SCAN", "starting_structure": "a measured one from the Crystallography Open Database"}, "values": {"powder_d_pm_per_V": 1.72, "largest_d_with_pump_and_harmonic_polarised_alike_pm_per_V": 2.47, "light_polarised_for_that_d": "along [1 −1 0]", "d_pm_per_V": {"d22": 2.47, "d33": -0.67, "d31": 0.02}, "refractive_indices_for_light_polarised": {"across c": 1.712, "along c": 1.696}, "miller_ratio_pm_per_V": 0.247}, "ground_state": {"method": "r²SCAN", "program": "our DFT code", "energy_above_hull_meV_per_atom": 120, "magnetic_order_without_4f_moments": "none"}, "notes_on_the_results": {"notes": ["Miller's ratio is the powder's d over the cube of the mean linear susceptibility. The run bounds its own numerical error at 0.11 pm/V in an entry of d."]}, "run_times": {"this_property": ["Our DFT code, r²SCAN DFPT Raman tensors and χ⁽²⁾ with their ground state (13 atoms, 4×4×4 k-mesh, 4×4×4 k-mesh for the field's response in a reduced basis): 2.6 min on 16 vCPUs (AMD EPYC)."]}}